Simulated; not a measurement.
{"formula": "Sr3CuNb2O9", "space_group": "C2/m", "property": "altermagnetism and spin splitting", "method": {"name": "r²SCAN+U (U = 3 eV on Cu)", "program": "dft", "known_error": "Its classing of a given order agreed with a second analysis for all 137 antiferromagnets in our tests, so it is as sure as the calculated order and structure."}, "notes": ["These values belong to the calculated collinear order, which may well not be the real one, and another order would have others.", "The remaining notes are on the crystal's structure and ground state.", "In our tests on ten oxides and oxychlorides of divalent Cu, the gap in r²SCAN with a U missed measured ones by 0.4 eV on average, and was from 1.0 too narrow to 0.4 too wide.", "r²SCAN+U can choose the wrong magnetic order, or give one to a crystal that really has none."], "values": {"is_altermagnet": false, "largest_spin_moment_within_a_sphere_μB": 0.74}, "structure": {"cell": {"a": 10.012, "b": 5.56, "c": 6.984, "beta": 93.34}, "sites": [["Sr", "2a", 0, 0, 0], ["Sr", "4i", 0.332, 0, 0.6707], ["Cu", "2c", 0, 0, 0.5], ["Nb", "4i", 0.3419, 0, 0.1803], ["O", "2b", 0, 0.5, 0], ["O", "4e", 0.25, 0.25, 0], ["O", "4i", 0.1974, 0, 0.3429], ["O", "8j", 0.0645, 0.247, 0.6826]], "relaxed_in": "r²SCAN+U (U = 3 eV on Cu)", "starting_structure": "a calculated one from the Materials Project"}, "ground_state": {"method": "r²SCAN+U", "program": "dft", "energy_above_hull_meV_per_atom": 8, "magnetic_order": "antiferromagnetic"}, "notes_on_the_results": {"notes": ["In the calculated order, spins are opposed in all of the Cu–Cu pairs at 5.56 Å and in half at 5.73 Å. The real crystal's pattern can be another.", "It isn't an altermagnet, since a translation takes one spin's atoms to the other's, which makes the two spins' bands the same at every k-point. None of the orders that were searched is one."]}}